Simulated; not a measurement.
{"formula": "Ca4Al6O13", "space_group": "I-43m", "property": "surface energy and band edges", "of": {"face": "(3 2 1)", "terminations": ["O, with CaO (out of CaO2) at 0.24 Å, Al (out of CaAl2O) at 0.44 Å and O at 0.70 Å beneath it as cut", "CaAlO (out of CaAl2O), with O (out of CaO2) at 0.21 Å and CaAl2O2 at 0.64 Å beneath it as cut"]}, "method": {"name": "r²SCAN on a slab", "program": "dft"}, "notes": ["The cut isn't flat, but goes round some atoms.", "The cut breaks 4.8 Ca–O (2.26 to 2.34 Å) and 4.1 Al–O (1.75 Å) bonds per nm², for the two new faces together.", "The slab's two sides differ, so its energy and stress are their means, and any pair of numbers is in the order of the terminations.", "The slab is bare and stoichiometric. A learned potential (PET-OMat) chose its cut.", "The remaining notes are on the crystal's structure and ground state.", "The gap in r²SCAN is typically 20 to 30% too narrow, by our tests."], "caution": "Some of these results are doubtful; see the notes after them.", "structure": {"cell": {"a": 8.794}, "sites": [["Ca", "8c", 0.1538, 0.1538, 0.1538], ["Al", "12d", 0.25, 0.5, 0], ["O", "2a", 0, 0, 0], ["O", "24g", 0.1396, 0.1396, 0.41]], "relaxed_in": "r²SCAN", "starting_structure": "a calculated one from the Materials Project", "slab": {"atoms": 184, "thickness_A": 18.8, "surface_cell": {"a": 7.62, "b": 19.17, "gamma": 97.6}}}, "values": {"mean_surface_energy_J_per_m2": null, "ionisation_energy_eV": null, "electron_affinity_eV": null}, "ground_state": {"method": "r²SCAN", "program": "dft", "energy_above_hull_meV_per_atom": 38, "magnetic_order": "none"}, "notes_on_the_results": {"notes": ["As cut, the slab has an electric field inside, from a polar cut or from charge that passes between its sides, and it wasn't relaxed. Another termination of this face needn't have one. Such a field tilts a slab's levels, and makes its energy depend on its thickness. So its figures are unreliable, and none is given as a value.", "The remaining notes are on the crystal's structure and ground state.", "Learned potentials relaxed some other structures of this formula and put them higher, and DFT didn't calculate them, so one may still be lower."], "on_the_method": {"known_error": "None applies, since it gives no value."}}, "run_times": {"this_property": ["The learned potential PET-OMat, first guess at the structure, which DFT may not use (23 atoms): 9 s on 4 vCPUs (AMD EPYC).", "The learned potential PET-OMat, screening and relaxations of candidate slabs, 6 runs: from 1.8 min (at most 128 atoms, 1 face) to 5.8 min (at most 128 atoms, 7 faces) on 16 vCPUs (AMD EPYC), summing to 22 min.", "r²SCAN single point, 19 runs: from 13 s (23 atoms, 66 k-points) to 35 min (184 atoms, 6 k-points, cell with vacuum) on 16 vCPUs, summing to 1.8 h.", "r²SCAN single point (184 atoms, 24 k-points, cell with vacuum): 56 min on 32 vCPUs (Intel Xeon).", "r²SCAN single point, 4 runs (23 atoms): from 7 s (54 k-points) to 19 s (42 k-points) on 4 vCPUs, summing to 51 s.", "r²SCAN relaxation in a fixed cell, 2 runs (4 k-points, cell with vacuum): 6.9 min (69 atoms, 22 steps) and 10 min (115 atoms, 9 steps) on 16 vCPUs.", "r²SCAN single point with band energies (115 atoms, 9 k-points, bands at 16 k-points, cell with vacuum): 14 min on 16 vCPUs (Intel Xeon).", "r²SCAN single point with band energies (23 atoms, 3×3×3 k-mesh, bands at 1 k-point): 7 s on 4 vCPUs (AMD EPYC).", "HSE06 single point with band energies (23 atoms, 3×3×3 k-mesh, bands at 1 k-point): 33 s on 16 vCPUs (AMD EPYC).", "Together these used 73 vCPU-hours.", "These runs were for 7 cuts of its faces together."]}}